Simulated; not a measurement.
{"formula": "AgCrTiS4", "space_group": "P2/m", "property": "effective masses", "method": {"name": "r²SCAN without spin–orbit coupling or phonons, as the bare bands' conductivity masses, averaged over each edge's carriers at 300 K", "program": "The DFT code and BoltzTraP2 26.3.1", "known_error": "We have no test on magnets, whose masses depend strongly on the functional."}, "notes": ["A carrier's mass is the harmonic mean over directions.", "The distance to the next band is the least at one k-point, among the states within 0.1 eV of the edge.", "The moments are held in their order, which a real crystal may have lost at 300 K. Another order, even of nearly the same energy, can halve or double a heavy mass.", "The remaining notes are on the crystal's structure and ground state.", "r²SCAN can choose the wrong magnetic order, or give one to a crystal that really has none."], "caution": "Some of these results are doubtful; see the notes after them.", "values": {"electron_mass_mₑ": 0.51, "electron_masses_by_direction_mₑ": {"along b": 0.25, "at 3° from [101]": 0.56, "at 2° from [10−1]": 18}, "electron_density_of_states_mass_mₑ": 1.2, "effective_density_of_conduction_states_at_300_K_per_cm3": 3.4e+19, "distance_to_the_next_conduction_band_of_its_spin_eV": 0.04, "hole_mass_mₑ": 0.35, "hole_masses_by_direction_mₑ": {"at 21° from [101]": 0.16, "at 16° from [10−1]": 0.77, "along b": 0.81}, "hole_density_of_states_mass_mₑ": 0.42, "effective_density_of_valence_states_at_300_K_per_cm3": 6.8e+18, "distance_to_the_next_valence_band_of_its_spin_eV": 0.1}, "structure": {"cell": {"a": 5.958, "b": 3.479, "c": 6.441, "beta": 91.89}, "sites": [["Ag", "1a", 0, 0, 0], ["Cr", "1c", 0, 0, 0.5], ["Ti", "1h", 0.5, 0.5, 0.5], ["S", "2m", 0.3272, 0, 0.2854], ["S", "2n", 0.172, 0.5, 0.713]], "relaxed_in": "r²SCAN", "starting_structure": "a calculated one from the Materials Project"}, "ground_state": {"method": "r²SCAN", "program": "dft", "energy_above_hull_meV_per_atom": 13, "magnetic_order": "antiferromagnetic"}, "notes_on_the_results": {"notes": ["The gap of these bands, 0.23 eV, is well under HSE06's, 0.70, but HSE06 can overstate the gaps of such compounds, so either may be the nearer.", "The real crystal may be a metal, without these band edges.", "The magnetic cell is twice as large as the crystal's primitive cell. That folds the bands, so the next band can be the same one, brought from another wavevector.", "The remaining notes are on the crystal's structure and ground state.", "Another structure of this formula, one from the Materials Project in space group I2_12_12_1, lies 9 meV per atom below the crystal.", "Calculated moments can open a gap as narrow as this crystal's in one that is really a metal, as r²SCAN's do in TaSe₂, though a real gap may also be wider."]}, "run_times": {"this_property": ["r²SCAN single point with band energies, 6 runs (14 atoms, 160 k-points, spin-polarised): from 24 s (bands at 64 k-points) to 44 s (bands at 320 k-points) on 16 vCPUs (AMD EPYC), summing to 3.3 min.", "BoltzTraP2, band interpolation and Boltzmann transport (14 atoms, 10 bands, 669 irreducible k-points): 36 s on 4 vCPUs (AMD EPYC).", "Together these used 55 vCPU-minutes."]}}